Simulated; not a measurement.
{"property": "core-level binding energies and their shifts (XPS)", "surface": "bare Mo(110)", "species": "SiH3 (silyl radical), adsorbed whole. Its Si is bonded to 3 Mo of the surface; 2 of its H are each bonded to 1 Mo of the surface.", "structure_from": "r²SCAN+rVV10 in our DFT code relaxed it, after a search with a learned potential. It's the lowest structure found in which the adsorbate stays whole, but the search also met a lower product of a reaction. In that functional it lies at -4.03 eV from the clean slab and the free adsorbate.", "series": ["Core levels after adsorption of SiHx on bare Mo(110), changing the number of H", "Core levels after adsorption of SiH3 on the close-packed faces of bare metals, changing the metal", "Core levels after adsorption of SiH3 on the metals, nitrides and oxides that meet in selective deposition, changing the surface"], "slab": "The slab was cut from the bulk crystal, with 4 atomic layers. The lowest 2 are held at the bulk's places. Here its cell has 64 Mo, Si and 3 H in all, on 1.12 nm², which makes 0.89 of the added species per nm².", "definition": "A binding energy is the energy that takes one electron out of that atom's core shell, with the other electrons relaxed and the nuclei held, as in the main line of an X-ray photoelectron spectrum (XPS). It counts from the Fermi level. For a shift from a gas, the clean face's work function is added. A shift is this line less the other, so that a positive one is a higher binding energy. Its initial-state part is the change in the depth of the shell's Kohn–Sham level without a hole, and its final-state part is the rest, which is negative where the hole is better screened. Satellites, multiplets and vibrations are left out.", "method": "Plane-wave PAW DFT in VASP 6.6.1, in r²SCAN, RPBE and PBEsol, all on that one structure, with a cutoff of 450 eV, real-space projectors, Gaussian smearing of 0.15 eV, a Γ-centred 3×3 mesh, and the Coulomb kernel cut off across the vacuum. The PAW files are Mo_sv, Si_GW and H. Each energy is the difference of two self-consistent total energies, with and without the hole (ΔSCF). The hole is spherical and has no spin, and the rest of the core is frozen. The runs have no spin. The electron goes to the Fermi level. Our own classical correction, for a charge and its mirror image with the calculated dipole, takes out the repulsion of the hole's periodic images. Charges are Bader's, from critic2, and count the hole's own. They're only a rough guide to a shift, since a hole makes its atom's basin swell, and the border between two atoms of one element moves easily. So a species' gain of Bader electrons overstates what the hole draws from the slab, most of all where its atom is bonded to the surface. A bond here is a distance within about 0.4 Å of the sum of two covalent radii.", "scale": "The calculation gives only differences, so each functional is made to match one measured line of each element, which no shift depends on: Si 2p3/2 at 107.1 eV in SiH4 gas (our estimate from the 107.3 eV that Ozaki et al., 2016 give for Si 2p, which we take for the doublet's centre); Mo 3d5/2 at 227.9 eV from the Fermi level in molybdenum (as given by the X-Ray Data Booklet).", "known_errors": "Our lab check was on faces of metals, clean and with atoms or small molecules. r²SCAN missed 19 measured shifts of the substrate's own top atoms by 0.07 eV on average, or 20% of their mean size (RPBE by 0.06 eV and PBEsol by 0.06 eV), and by 0.1 at most, and had the right sign in 15 of the 15 of 0.2 eV or more. It missed 34 binding energies by 0.20 eV on average, or 0.05% (RPBE by 0.26 eV and PBEsol by 0.27 eV), and by 0.7 at most. In a change of those from one species or surface to another it missed by 0.29 eV, or 23% of the changes' mean size. That met our own marks. It had no case like this one, with such a species on this sort of substrate, so these values' errors may be larger. On the molecules by which we chose the PAW files, r²SCAN's shifts differed on average from those of all-electron PySCF, whose whole core relaxes, by 0.18 eV for Si (7%; 6 molecules; 0.11 eV in the final-state part alone) and 0.17 eV for Mo (3%; 4 molecules; 0.04 eV in the final-state part alone). In tests on Al, Cu or Ru, a line moved by 0.02 eV on average and 0.07 at most with the holes twice as far apart, at the same coverage (6 holes, in PBEsol); by 0.01 eV on average and 0.02 at most with a finer k-mesh (6 holes, in PBEsol); by 0.04 eV on average and 0.14 at most with a cutoff of 600 eV and exact projectors (6 holes, in r²SCAN). At the top of a tall species the holes' distance moved one by 0.11 eV. No thicker slab of a metal was tested. No shift of a surface species from a free molecule was checked against measurements, and such a one also has the error of the face's vacuum level. The lines are for this coverage, and include the field of the species in the other cells. In three PBEsol tests outside metals, a quarter of the coverage moved a line by 0.14 to 0.37 eV, or 14 to 27% of the species' change to the vacuum level. A line also depends on its structure: bonds 0.02 Å shorter moved one molecule's Hf 4f by 0.22 eV.", "substrate": {"about": "Its own lines are of a hole in a supercell of 64 atoms of the bulk crystal, at the slab's calculated lattice. The scales' crystals have lattices of their own, so even a pure metal's line can differ a little from the one that sets its scale.", "binding_energy_eV": {"Mo 3d5/2": {"r²SCAN": 227.9, "RPBE": 227.9, "PBEsol": 227.9}}, "clean_face's_work_function_eV": {"r²SCAN": 4.63, "RPBE": 4.45, "PBEsol": 4.74}, "work_function_with_the_species_in_r²SCAN_eV": 4.51}, "lines": [{"line": "Si 2p3/2", "atom": "Si1", "which_is": "Si in SiH3, bonded to 3 H, and to 3 Mo of the surface", "atoms_like_it_with_itself": 1, "bond_lengths_ang": {"H": [1.49, 1.71, 1.71], "surface Mo": [2.52, 2.52, 2.57]}, "height_over_the_clean_face's_outermost_heavy_atom_ang": 1.9, "binding_energy_eV": {"r²SCAN": 99.68, "RPBE": 99.73, "PBEsol": 99.78}, "shifts": [{"from": "free SiH4's Si bonded to 4 H", "eV": {"r²SCAN": -2.79, "RPBE": -2.92, "PBEsol": -2.58}, "initial-state_part_in_r²SCAN_eV": 1.0, "final-state_part_in_r²SCAN_eV": -3.79}], "in_r²SCAN": {"bader_charge_without_and_with_the_hole_e": [1.18, 0.19], "species'_gain_of_bader_electrons_with_the_hole": 1.08, "correction_for_the_hole's_images_already_included_eV": 0.0}}, {"line": "Mo 3d5/2", "atom": "Mo2", "which_is": "surface Mo bonded to H and 10 Mo, and to Si of the species", "atoms_like_it_with_itself": 2, "bond_lengths_ang": {"H": [1.84], "Mo": "2.71 to 3.16", "species Si": [2.52]}, "height_over_the_clean_face's_outermost_heavy_atom_ang": 0.0, "binding_energy_eV": {"r²SCAN": 227.66, "RPBE": 227.66, "PBEsol": 227.65}, "shifts": [{"from": "the substrate's own line", "eV": {"r²SCAN": -0.23, "RPBE": -0.24, "PBEsol": -0.25}, "initial-state_part_in_r²SCAN_eV": -0.19, "final-state_part_in_r²SCAN_eV": -0.04}], "in_r²SCAN": {"bader_charge_without_and_with_the_hole_e": [0.13, -0.35], "correction_for_the_hole's_images_already_included_eV": 0.0}}, {"line": "Mo 3d5/2", "atom": "Mo3", "which_is": "surface Mo bonded to 10 Mo, and to Si of the species", "atoms_like_it_with_itself": 1, "bond_lengths_ang": {"Mo": "2.69 to 3.17", "species Si": [2.57]}, "height_over_the_clean_face's_outermost_heavy_atom_ang": 0.1, "binding_energy_eV": {"r²SCAN": 227.67, "RPBE": 227.65, "PBEsol": 227.65}, "shifts": [{"from": "the substrate's own line", "eV": {"r²SCAN": -0.23, "RPBE": -0.24, "PBEsol": -0.25}, "initial-state_part_in_r²SCAN_eV": -0.14, "final-state_part_in_r²SCAN_eV": -0.09}], "in_r²SCAN": {"bader_charge_without_and_with_the_hole_e": [0.08, -0.39], "correction_for_the_hole's_images_already_included_eV": 0.0}}], "agreement_of_the_functionals": {"shifts_whose_sign_they_agree_on": 3, "shifts_whose_sign_they_disagree_on": 0, "their_mean_span": "0.13 eV, or 12% of the shifts' mean size"}, "clean_face's_top_atoms'_binding_energies_in_r²SCAN_eV": ["Mo bonded to 10 Mo, 0.0 Å deep: 227.71", "Mo bonded to 14 Mo, 2.1 Å deep: 228.03"], "structure": {"about": "In Å, with z along the outward normal. The atoms with lines are numbered, and the rest of the species and the slab's nearest atoms follow.", "cell_ang": [[10.891, 0.0, 0.0], [-3.63, 10.268, 0.0], [0.0, 0.0, 21.0]], "atoms": ["Si1 0.00 0.00 0.00", "Mo2 0.51 1.58 -1.89", "Mo3 1.45 -1.03 -1.86", "H -0.01 0.01 1.49", "H -1.57 -0.67 -0.10", "H 0.11 1.70 -0.10", "Mo -1.32 -1.00 -1.89", "Mo 2.32 -3.57 -1.93", "Mo 4.14 -1.00 -1.93", "Mo -0.39 0.27 -4.09", "Mo 0.50 -2.29 -4.06", "Mo 2.33 0.29 -4.06", "Mo 1.43 2.87 -4.09", "Mo -0.41 4.14 -1.93", "Mo 3.24 1.55 -1.94", "Mo -2.26 1.60 -1.93", "Mo -1.30 2.85 -4.06", "Mo 3.22 -2.28 -4.07", "Mo 6.85 -0.99 -1.93", "Mo -0.38 -3.58 -1.94", "Mo 2.33 4.13 -1.94"]}, "run_times": ["the ground state of a slab in VASP, in PBEsol and then RPBE and then r²SCAN (68 atoms): 1,607 s on 16 vCPUs (Intel Xeon).", "a core hole of a slab in VASP, in PBEsol and then RPBE and then r²SCAN, 3 runs (68 atoms): 2,653 to 3,203 s each on 16 vCPUs (AMD EPYC, Intel Xeon)."]}